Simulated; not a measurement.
{"material": "amorphous SiO₂/largely crystalline HfO₂ with an oxide layer of 75% La and 25% Lu", "family": "dipole layers between amorphous silica and largely crystalline hafnia", "design": {"dopant": "Lu", "codopant": "La", "share": 75}, "added_cations_1e14_per_cm2": {"La": 5.44, "Lu": 1.81}, "method": "Learned potentials made this structure. NEP89 quenched the two films, and PET-MAD relaxed them, and then, with every mass set to 25 u, melted the middle of the stack at 5000 K, held it at 3200 K for 4.5 ps, cooled it to 1400 K in 9 ps and then to 100 K, and relaxed it. r²SCAN at 500 eV (PAW, Γ point, dipole correction) then relaxed it for up to 12 steps, towards 0.12 eV/Å. Atoms tagged 0 stayed where the potentials put them, and those tagged 2 moved as one body. The undoped stacks' and crystalline oxides' values were calculated beforehand in the DFT code, with the same PAW files. A threshold shift is the vacuum step of a blank, which is the same stack with a layer of HfO₂, less this stack's.", "check_against_measurements": "This method missed its check: for six elements, differences between mean shifts were 0.32 V off, where 0.25 was allowed and predicting no change gives 0.44. That supports a large change's direction, and not its size. The other quantities are unchecked. No measured shift was compared for Lu.", "limits": "There is no silicon channel, gate metal or fixed charge, and the layer was put at the interface by hand. The potentials have no explicit long-range electrostatics. PET-MAD's energies favour large dipoles more than r²SCAN's do, so it probably exaggerates differences between layers. The slab's free faces can set its gap. The melt's height is fixed by an assumed volume for each oxide, which the added thickness mostly repeats.", "note": "This is one small glass. Its step scatters from glass to glass by 0.6 to 1.2 V, depending on the layer, so only the mean of many is a prediction. A state's shares are as the DFT code divides it among the atoms, and another division would give other shares.", "zero_of_the_shifts": "The blank only adds HfO₂ to HfO₂, which should shift nothing, yet its vacuum step lies 0.26 ± 0.05 V from that of the stack with no layer, for an unknown cause. So the zero of these shifts is unsure by about that much, and those from the blank were mostly more negative than the measured ones.", "threshold_shift_of_all_cells_V": {"mean": -0.518, "standard_error": 0.065, "cells": 128, "mean_from_the_stack_with_no_layer": -0.254}, "r2SCAN": {"vacuum_step_hafnia_less_silica_eV": -1.162, "slab_gap_eV": 4.291, "highest_filled_state_shares": {"Si": 0.01, "O": 0.93, "Hf": 0.01, "La": 0.02, "Lu": 0.03}, "lowest_empty_state_shares": {"Si": 0.0, "O": 0.4, "Hf": 0.6, "La": 0.0, "Lu": 0.0}, "threshold_shift_V": -0.751, "largest_force_left_eV_per_angstrom": 0.381, "dopants": {"La": {"effective_coordination_number": 5.67, "oxygen_bond_angstrom": 2.45, "share_of_its_oxygens_on_Si": 0.54, "share_of_its_oxygens_on_Hf": 0.54}, "Lu": {"effective_coordination_number": 4.64, "oxygen_bond_angstrom": 2.171, "share_of_its_oxygens_on_Si": 0.9, "share_of_its_oxygens_on_Hf": 0.1}}, "Si_O_Si_bridges": 39, "oxygens_on_one_Si": 19, "O_O_bonds": 0}, "structure_from_the_learned_potentials": {"cell_angstrom": [10.5, 10.5, 29.0], "elements": "Si Si O O O O Si Si O Si Si Si O O Si O O O O O Si Si Si O Si Si O O Si Si O Si O O O O O Si Si O O O O O O O O O O O Si O Si O O O Si O O O Si O O O O O O O O Si Si O O O O O O O O Hf Hf O Hf Hf O O Hf O O Hf Hf O O O Hf O O O O O O O Hf O O Hf Hf Hf Hf O O Hf Hf O O O Hf Hf O O O O O O Hf O O Hf Hf O O O O Hf O O Hf O O O Hf O Hf O O La O La O Lu O La La O O O La O O O O O Lu La", "tags": "01010001011101111101010101100000111011110001101110110101101000011001101012222211222222211221121212121111111222211221222111212212121221111122111111111111111111111111", "positions_angstrom": [[0.085, 1.847, 6.113], [1.051, 8.158, 9.144], [5.733, 1.923, 8.776], [1.594, 3.667, 11.35], [9.48, 2.924, 5.482], [9.494, 8.159, 6.053], [8.336, 3.964, 6.109], [1.551, 10.113, 11.594], [6.788, 7.422, 5.824], [2.709, 2.48, 11.045], [6.924, 1.89, 9.91], [0.203, 2.007, 14.264], [6.843, 3.628, 5.534], [6.015, 1.668, 13.396], [6.656, 0.418, 12.622], [3.712, 2.356, 12.27], [0.096, 9.87, 12.317], [2.687, 9.728, 12.664], [8.656, 5.58, 6.005], [1.296, 7.796, 14.848], [0.212, 9.227, 6.404], [0.03, 3.29, 11.495], [4.4, 2.756, 8.381], [1.86, 1.066, 10.867], [8.275, 7.118, 6.485], [8.658, 7.092, 9.622], [1.583, 8.942, 10.461], [4.267, 8.167, 5.042], [3.259, 9.254, 5.792], [3.869, 7.798, 8.161], [1.657, 8.867, 5.681], [5.261, 3.991, 5.796], [5.666, 4.263, 17.867], [8.287, 5.543, 10.033], [9.429, 8.549, 14.469], [4.216, 2.88, 5.17], [6.701, 0.731, 10.996], [5.827, 3.528, 16.346], [10.142, 7.168, 15.24], [3.529, 3.046, 9.726], [1.594, 2.156, 5.564], [10.28, 0.24, 5.917], [2.362, 7.375, 8.588], [4.744, 8.064, 9.466], [1.775, 2.163, 14.614], [8.092, 7.309, 8.105], [8.295, 1.582, 9.116], [4.172, 7.946, 14.645], [7.116, 3.326, 10.753], [3.715, 9.208, 7.363], [7.986, 4.624, 11.306], [7.882, 8.002, 10.66], [5.203, 6.975, 5.721], [7.238, 5.191, 12.613], [8.313, 3.641, 7.69], [5.73, 9.516, 19.795], [9.602, 9.929, 13.601], [0.012, 2.103, 7.715], [10.309, 7.203, 9.592], [4.516, 6.73, 7.161], [3.172, 1.799, 5.841], [5.078, 5.465, 5.096], [3.427, 1.845, 7.452], [10.428, 2.118, 12.622], [10.001, 3.241, 9.958], [3.462, 0.288, 5.285], [4.916, 3.97, 7.408], [8.152, 10.466, 13.15], [9.438, 4.354, 12.097], [9.313, 2.744, 8.583], [6.511, 0.681, 16.564], [0.502, 9.185, 8.023], [0.332, 4.334, 18.109], [4.373, 4.366, 22.145], [1.896, 2.61, 23.903], [4.705, 6.115, 23.957], [9.955, 2.608, 23.958], [1.896, 6.113, 23.904], [8.261, 2.709, 20.321], [9.451, 6.085, 18.368], [3.262, 9.612, 22.43], [7.145, 9.614, 23.902], [5.85, 7.861, 23.532], [0.599, 4.358, 23.532], [4.373, 0.863, 22.146], [1.845, 7.863, 21.944], [0.598, 7.859, 23.531], [0.409, 1.252, 18.089], [3.112, 0.94, 18.496], [0.601, 0.859, 23.533], [8.513, 9.611, 22.43], [6.32, 4.498, 15.169], [3.374, 6.01, 16.569], [9.625, 0.86, 22.145], [4.222, 2.601, 18.569], [7.095, 7.859, 21.944], [4.755, 6.463, 12.056], [1.896, 9.611, 23.903], [5.636, 0.739, 18.001], [7.147, 6.114, 23.904], [9.87, 3.149, 15.039], [2.845, 7.842, 18.337], [6.927, 4.367, 19.771], [0.534, 9.54, 19.546], [2.997, 6.101, 20.24], [4.164, 6.136, 18.426], [1.618, 4.394, 19.816], [3.262, 6.115, 22.43], [5.848, 0.862, 23.532], [4.704, 9.612, 23.957], [7.143, 2.611, 23.902], [4.135, 9.617, 18.425], [1.629, 7.938, 19.937], [9.956, 6.109, 23.955], [1.845, 4.362, 21.947], [8.3, 4.368, 18.253], [8.512, 2.609, 22.431], [8.512, 6.11, 22.43], [4.702, 2.615, 23.958], [8.189, 9.605, 20.325], [2.97, 2.667, 20.29], [3.011, 9.598, 20.263], [9.623, 4.358, 22.146], [8.317, 1.084, 18.403], [3.262, 2.614, 22.43], [7.095, 0.861, 21.946], [0.452, 2.686, 20.171], [5.847, 4.363, 23.533], [1.566, 0.901, 19.782], [7.092, 4.363, 21.947], [5.752, 2.591, 19.879], [1.845, 0.864, 21.945], [9.623, 7.861, 22.143], [6.997, 7.896, 19.804], [5.534, 10.458, 15.512], [0.444, 6.301, 19.722], [6.97, 0.759, 19.829], [8.251, 7.747, 18.269], [4.374, 7.864, 22.143], [9.955, 9.609, 23.957], [9.581, 2.689, 18.687], [5.78, 6.127, 19.72], [2.834, 7.905, 16.068], [5.269, 7.886, 17.641], [3.196, 9.764, 16.593], [5.021, 4.256, 13.029], [8.459, 6.575, 15.544], [1.872, 4.342, 15.672], [10.226, 0.491, 14.693], [8.55, 4.76, 14.415], [0.004, 7.257, 16.918], [6.438, 8.179, 15.482], [2.76, 7.109, 12.827], [4.328, 2.842, 16.314], [0.027, 5.724, 14.528], [5.764, 9.552, 12.73], [9.689, 9.789, 17.539], [3.044, 5.078, 13.878], [8.286, 6.054, 20.252], [3.063, 4.288, 18.398], [7.651, 10.017, 16.51], [6.892, 2.258, 16.351], [5.856, 8.06, 11.168], [3.807, 0.668, 14.187]]}, "structure_after_r2SCAN": {"cell_angstrom": [10.5, 10.5, 29.0], "elements": "Si Si O O O O Si Si O Si Si Si O O Si O O O O O Si Si Si O Si Si O O Si Si O Si O O O O O Si Si O O O O O O O O O O O Si O Si O O O Si O O O Si O O O O O O O O Si Si O O O O O O O O Hf Hf O Hf Hf O O Hf O O Hf Hf O O O Hf O O O O O O O Hf O O Hf Hf Hf Hf O O Hf Hf O O O Hf Hf O O O O O O Hf O O Hf Hf O O O O Hf O O Hf O O O Hf O Hf O O La O La O Lu O La La O O O La O O O O O Lu La", "tags": "01010001011101111101010101100000111011110001101110110101101000011001101012222211222222211221121212121111111222211221222111212212121221111122111111111111111111111111", "positions_angstrom": [[0.085, 1.847, 6.113], [1.067, 8.178, 9.134], [5.733, 1.923, 8.776], [1.586, 3.913, 11.172], [9.48, 2.924, 5.482], [9.494, 8.159, 6.053], [8.336, 3.964, 6.109], [1.536, 10.382, 11.373], [6.788, 7.422, 5.824], [2.67, 2.693, 10.937], [6.916, 1.895, 9.898], [0.161, 2.316, 14.209], [6.843, 3.628, 5.534], [5.874, 1.723, 13.402], [6.668, 0.595, 12.616], [3.601, 2.599, 12.214], [0.087, 10.169, 12.089], [2.719, 10.147, 12.419], [8.656, 5.58, 6.005], [1.173, 8.208, 14.214], [0.212, 9.227, 6.404], [0.056, 3.49, 11.416], [4.4, 2.756, 8.381], [1.802, 1.315, 10.61], [8.275, 7.118, 6.485], [8.714, 7.096, 9.59], [1.606, 9.059, 10.394], [4.267, 8.167, 5.042], [3.259, 9.254, 5.792], [3.869, 7.798, 8.161], [1.657, 8.867, 5.681], [5.261, 3.991, 5.796], [5.571, 4.922, 17.495], [8.244, 5.573, 9.947], [9.251, 8.86, 14.139], [4.216, 2.88, 5.17], [6.529, 0.733, 10.962], [5.716, 4.244, 15.974], [10.155, 7.592, 14.881], [3.572, 3.213, 9.675], [1.594, 2.156, 5.564], [10.28, 0.24, 5.917], [2.362, 7.375, 8.588], [4.74, 8.087, 9.464], [1.697, 2.572, 14.593], [8.092, 7.309, 8.105], [8.31, 1.57, 9.149], [3.939, 8.681, 14.458], [7.145, 3.322, 10.735], [3.715, 9.208, 7.363], [7.994, 4.658, 11.231], [8.04, 8.083, 10.632], [5.203, 6.975, 5.721], [7.235, 5.259, 12.502], [8.313, 3.641, 7.69], [5.642, 10.32, 19.249], [9.601, 10.265, 13.365], [0.012, 2.103, 7.715], [10.364, 7.177, 9.576], [4.516, 6.73, 7.161], [3.172, 1.799, 5.841], [5.078, 5.465, 5.096], [3.427, 1.845, 7.452], [10.522, 2.348, 12.56], [9.967, 3.328, 9.92], [3.462, 0.288, 5.285], [4.916, 3.97, 7.408], [8.273, 11.029, 12.903], [9.459, 4.53, 12.015], [9.313, 2.744, 8.583], [6.432, 1.384, 16.239], [0.502, 9.185, 8.023], [0.243, 5.04, 17.563], [4.285, 5.117, 21.631], [1.808, 3.362, 23.389], [4.617, 6.867, 23.443], [9.867, 3.36, 23.443], [1.808, 6.864, 23.39], [8.208, 3.393, 19.794], [9.313, 6.794, 17.742], [3.174, 10.364, 21.916], [7.057, 10.366, 23.387], [5.762, 8.613, 23.017], [0.51, 5.109, 23.018], [4.284, 1.615, 21.632], [1.757, 8.615, 21.43], [0.51, 8.611, 23.017], [0.346, 1.956, 17.58], [3.071, 1.702, 17.941], [0.513, 1.61, 23.019], [8.425, 10.363, 21.916], [6.24, 5.305, 14.904], [3.32, 6.718, 16.18], [9.537, 1.612, 21.631], [4.184, 3.34, 18.253], [7.007, 8.61, 21.43], [4.962, 6.866, 12.056], [1.808, 10.362, 23.389], [5.633, 1.734, 17.7], [7.059, 6.866, 23.39], [9.698, 3.374, 14.949], [2.873, 8.566, 17.906], [6.878, 5.101, 19.308], [0.454, 10.264, 19.03], [2.898, 6.83, 19.775], [4.097, 6.85, 18.045], [1.472, 5.156, 19.311], [3.173, 6.866, 21.916], [5.76, 1.613, 23.018], [4.616, 10.363, 23.443], [7.055, 3.362, 23.388], [4.08, 10.404, 17.809], [1.547, 8.677, 19.425], [9.868, 6.861, 23.441], [1.757, 5.114, 21.433], [8.198, 5.039, 17.727], [8.424, 3.36, 21.917], [8.424, 6.861, 21.916], [4.614, 3.367, 23.444], [8.091, 10.36, 19.803], [2.873, 3.358, 19.823], [2.923, 10.384, 19.733], [9.535, 5.109, 21.632], [8.202, 1.816, 17.801], [3.174, 3.366, 21.916], [7.007, 1.613, 21.432], [0.372, 3.417, 19.632], [5.759, 5.115, 23.019], [1.514, 1.606, 19.252], [7.004, 5.115, 21.433], [5.658, 3.399, 19.601], [1.757, 1.616, 21.431], [9.535, 8.612, 21.629], [6.851, 8.644, 19.23], [5.145, 10.9, 15.818], [0.39, 7.039, 19.126], [6.931, 1.538, 19.359], [8.212, 8.539, 17.756], [4.286, 8.615, 21.629], [9.867, 10.361, 23.442], [9.517, 3.395, 18.136], [5.695, 6.802, 19.347], [2.423, 8.49, 15.752], [5.359, 8.506, 17.427], [2.656, 10.378, 16.195], [4.925, 4.619, 12.825], [8.663, 6.904, 15.624], [1.931, 4.836, 15.424], [10.278, 0.729, 14.54], [8.53, 5.082, 14.338], [0.231, 8.007, 16.46], [6.25, 8.685, 15.184], [2.868, 7.597, 12.538], [4.219, 3.611, 15.823], [-0.044, 6.082, 14.264], [6.101, 9.584, 12.896], [9.6, 10.505, 17.022], [2.994, 5.522, 13.532], [8.22, 6.785, 19.696], [2.96, 4.987, 17.956], [7.534, 10.754, 15.874], [6.728, 2.945, 15.785], [6.036, 8.362, 11.054], [3.592, 1.029, 14.157]]}, "run_times": ["melt and quench of 2 cells with the learned potential PET-MAD, 64 runs (164 atoms): 2,238 to 6,788 s each on 4 vCPUs (AMD EPYC, Intel Xeon).", "r²SCAN relaxation, 128 runs (164 atoms): 142 to 1,430 s each on 16 vCPUs (AMD EPYC, Intel Xeon).", "HSE06 single point, 4 runs (164 atoms): 454 to 847 s each on 16 vCPUs (AMD EPYC, Intel Xeon)."]}